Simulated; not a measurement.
{"formula": "Pt2CuAl", "space_group": "P4/mmm", "property": "surface energy and work function", "of": {"face": "(0 0 1)", "termination": "half a plane of Pt, with CuAl at 1.75 Å beneath it as cut"}, "method": {"name": "r²SCAN on a slab", "program": "dft", "known_error": "In our r²SCAN tests, work functions were 0.2 eV too low on average and up to 0.7 (37 faces of 16 crystals), and five elements' mean surface energies within 21% of measurement; compounds' are untested."}, "notes": ["The surface stress is rough: in our test on one face of a metal, it went from 0.8 to 1.9 N/m with the mesh and the thickness.", "The cut leaves half of one plane on each side, and a face that ends in a whole plane can have very different values.", "The cut breaks 25.4 Pt–Al (2.64 Å), 25.4 Pt–Cu (2.64 Å) and 12.7 Pt–Pt (2.80 Å) bonds per nm², for the two new faces together.", "The slab is bare and stoichiometric. A learned potential (PET-OMat) chose its cut and starting positions, from which r²SCAN relaxed it. A reconstruction may have been missed, and no other thickness was tried.", "The values leave out spin–orbit coupling.", "The remaining notes are on the crystal's structure and ground state.", "A real form can lie above another if it is made at high pressure or temperature. DFT can also misrank two forms, as r²SCAN puts rutile above anatase, and hcp Co above bcc."], "caution": "The crystal's structure or ground state is in some doubt; see the notes after the results.", "structure": {"cell": {"a": 3.966, "c": 3.497}, "sites": [["Pt", "2e", 0, 0.5, 0.5], ["Cu", "1a", 0, 0, 0], ["Al", "1c", 0.5, 0.5, 0]], "relaxed_in": "r²SCAN", "starting_structure": "a calculated one from the Materials Project", "slab": {"atoms": 32, "thickness_A": 14.0, "surface_cell": {"a": 5.61, "b": 5.61, "gamma": 90.0}}}, "values": {"surface_energy_J_per_m2": 2.2, "work_function_eV": 5.06, "tensile_surface_stress_averaged_over_directions_N_per_m": 1.8, "outer_atoms_move_out_from_slab_middle_A": {"Pt": -0.2}}, "ground_state": {"method": "r²SCAN", "program": "dft", "energy_above_hull_meV_per_atom": 12, "magnetic_order": "none"}, "notes_on_the_results": {"notes": ["Another cut of this face gives 2.25 J/m², as the mean of its two sides.", "Another cut of this face gives 2.07 J/m².", "The remaining notes are on the crystal's structure and ground state.", "The crystal lies 12 meV per atom above another structure of this formula, one from Alexandria in space group I4/mmm."]}, "run_times": {"this_property": ["The learned potential PET-OMat, first guess at the structure, which DFT may not use (4 atoms): 13 s on 4 vCPUs (AMD EPYC).", "The learned potential PET-OMat, screening and relaxations of candidate slabs, 3 runs (at most 112 atoms): from 25 s (1 face) to 2.8 min (13 faces) on 16 vCPUs, summing to 3.7 min.", "r²SCAN relaxation in a fixed cell, 5 runs (cell with vacuum): from 16 s (16 atoms, 100 k-points, 4 steps) to 46 s (32 atoms, 49 k-points, 4 steps) on 16 vCPUs (AMD EPYC), summing to 2.4 min.", "r²SCAN single point, 4 runs (cell with vacuum): from 34 s (28 atoms, 121 k-points) to 57 s (32 atoms, 100 k-points) on 16 vCPUs (AMD EPYC), summing to 2.9 min.", "r²SCAN single point, 5 runs: from 15 s (4 atoms, 3,724 k-points) to 47 s (16 atoms, 196 k-points, cell with vacuum) on 4 vCPUs (AMD EPYC), summing to 2.4 min.", "Together these used 2.6 vCPU-hours.", "These runs were for 5 cuts of its faces together."]}}